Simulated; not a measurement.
{"formula": "Sr3Al3N5", "space_group": "P-1", "property": "spin–orbit splittings at the band edges", "method": {"name": "r²SCAN with spin–orbit coupling", "program": "dft", "known_error": "In our tests on 11 semiconductors with no atom heavier than tellurium, r²SCAN's split-off energies were typically 5% under the measured ones (in Carrier and Wei, arXiv:cond-mat/0403409), while its gaps are usually too narrow, and its spin splittings have had only one test against measurement (Sakano et al., arXiv:1205.3005)."}, "notes": ["The bands, and so the gap, were made self-consistent with spin–orbit coupling, with no atom moved.", "The crystal has an inversion, which with time reversal keeps every level twofold, so no band's spins are split.", "Coordinates of k are in the reciprocal axes of the conventional cell.", "The remaining notes are on the crystal's structure and ground state.", "The gap in r²SCAN is typically 20 to 30% too narrow, by our tests."], "structure": {"cell": {"a": 5.729, "b": 7.249, "c": 8.57, "alpha": 108.91, "beta": 102.72, "gamma": 96.12}, "sites": [["Sr", "2i", 0.1638, 0.1556, 0.2083], ["Sr", "2i", 0.1693, 0.3582, 0.8787], ["Sr", "2i", 0.3115, 0.9229, 0.6085], ["Al", "2i", 0.2006, 0.4615, 0.5758], ["Al", "2i", 0.3891, 0.6144, 0.2912], ["Al", "2i", 0.4104, 0.8178, 0.9735], ["N", "2i", 0.1236, 0.5516, 0.387], ["N", "2i", 0.2706, 0.0194, 0.9111], ["N", "2i", 0.2815, 0.7197, 0.1213], ["N", "2i", 0.3249, 0.225, 0.5317], ["N", "2i", 0.4487, 0.6081, 0.7818]], "relaxed_in": "r²SCAN", "starting_structure": "a calculated one from the Materials Project"}, "values": {"r²SCAN_gap_without_the_coupling_eV": 2.7, "r²SCAN_gap_with_the_coupling_eV": 2.71, "valence_top_at": "near k = (0.12, 0.29, −0.5)", "conduction_bottom_at": "Γ", "valence_spin_splitting_meV": 0, "valence_spin_splitting_coefficient_α_eV_Å": 0, "conduction_spin_splitting_meV": 0, "conduction_spin_splitting_coefficient_α_eV_Å": 0}, "ground_state": {"method": "r²SCAN", "program": "dft", "energy_above_hull_meV_per_atom": 0, "magnetic_order": "none"}, "notes_on_the_results": {"notes": ["Without the coupling, neither edge is a threefold level that lies clear of the other bands, so no split-off energy is given."]}, "run_times": {"this_property": ["r²SCAN+SOC single point with band energies (22 atoms, 36 k-points, with a search for the band edges over many further k-points): 21 s on 16 vCPUs (AMD EPYC)."]}}